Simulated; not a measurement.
{"formula": "RaPtO3", "space_group": "P6_3mc", "property": "electric field gradients and quadrupole couplings", "method": {"name": "r²SCAN", "program": "dft", "known_error": "In our tests on 74 crystals, 83 quadrupole couplings of various elements lay typically 10% from the measured ones, and within 25% four times in five, though small ones can be far off."}, "notes": ["The gradients are for atoms at rest. Vzz is the tensor's principal value of largest size. A coupling is the size of eQVzz/h, for the isotope's tabulated quadrupole moment Q (Stone, IAEA, INDC(NDS)-0833, 2021).", "Spin–orbit coupling is left out, which can move the gradients at and beside Pt. In our tests it moved some heavy elements' by next to nothing, and Bi's in Bi₂Se₃ by over half.", "We haven't compared a gradient at Ra with measurement, so the known error doesn't cover it.", "The remaining notes are on the crystal's structure and ground state.", "Nearly all the compounds of Ra from which the hull is built are copies of like elements' compounds, so a missing competing phase is likelier than usual.", "In our tests on compounds of Rh, Ir, Pd, Pt or Au with oxygen or a halogen, the gap in r²SCAN was typically 30 to 50% narrower than HSE06's, which may itself be too wide.", "With spin–orbit coupling a gap in r²SCAN is usually too narrow, so it needn't be nearer the real one than the gap without."], "values": {"sites": {"Ra": {"Vzz_1e21_V_per_m2": 23.0, "asymmetry": 0.0}, "Pt": {"Vzz_1e21_V_per_m2": null}, "O": {"Vzz_1e21_V_per_m2": -13.4, "asymmetry": 0.28, "Vzz_axis": "at right angles to c", "isotope": "17O", "quadrupole_coupling_size_MHz": 8.31, "highest_NQR_line_MHz": 2.45}}}, "structure": {"cell": {"a": 5.837, "c": 5.558}, "sites": [["Ra", "2b", "1/3", "2/3", 0], ["Pt", "2a", 0, 0, 0.1377], ["O", "6c", 0.1472, 0.8528, 0.3866]], "relaxed_in": "r²SCAN", "starting_structure": "a guess, made by putting other elements into another crystal's structure, with its cell estimated from like compounds, by learned potentials and a fit to DFT's volumes"}, "ground_state": {"method": "r²SCAN", "program": "dft", "energy_above_hull_meV_per_atom": 0, "magnetic_order": "none"}, "notes_on_the_results": {"notes": ["In 10²¹ V/m², Vzz comes out as +5.88 (asymmetry 0.00) at Pt. That isn't given as a value, since it's what is left of large parts that cancel, on which our codes have disagreed.", "By Löwdin's projections, O's p orbital along the axis of Vzz holds 1.84 electrons, and the two across it 1.53 each on average. These counts move charge from anions to cations, so they compare only between sites with like neighbours, and to about 0.03 electron. In our tests such counts followed large changes of a gradient, but not always those of about 10%."]}, "run_times": {"this_property": ["r²SCAN single point with electric field gradients (10 atoms, 7×7×7 k-mesh): 20 s on 4 vCPUs (Intel Xeon).", "r²SCAN single point (10 atoms, 7×7×7 k-mesh): 26 s on 4 vCPUs (Intel Xeon).", "Together these used 3.1 vCPU-minutes."]}}